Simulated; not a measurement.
{"formula": "Y2InGa2", "space_group": "P4/mbm", "property": "electric field gradients and quadrupole couplings", "method": {"name": "r²SCAN", "program": "dft", "known_error": "In our tests on 74 crystals, 83 quadrupole couplings of various elements lay typically 10% from the measured ones, and within 25% four times in five, though small ones can be far off."}, "notes": ["The gradients are for atoms at rest. Vzz is the tensor's principal value of largest size. A coupling is the size of eQVzz/h, for the isotope's tabulated quadrupole moment Q (Stone, IAEA, INDC(NDS)-0833, 2021).", "Spin–orbit coupling is left out, which can move the gradients at and beside In. In our tests it moved some heavy elements' by next to nothing, and Bi's in Bi₂Se₃ by over half."], "caution": "Some of these results are doubtful; see the notes after them.", "values": {"sites": {"Y": {"Vzz_1e21_V_per_m2": -6.09, "asymmetry": 0.64}, "In": {"Vzz_1e21_V_per_m2": -4.58, "asymmetry": 0.0, "isotope": "115In", "quadrupole_coupling_size_MHz": 85.6, "highest_NQR_line_MHz": 14.3}, "Ga": {"Vzz_1e21_V_per_m2": -7.86, "asymmetry": 0.83, "Vzz_axis": "along c", "isotope": "69Ga", "quadrupole_coupling_size_MHz": 32.5, "highest_NQR_line_MHz": 18.0}}}, "structure": {"cell": {"a": 7.213, "c": 4.398}, "sites": [["Y", "4g", 0.1735, 0.6735, 0], ["In", "2b", 0, 0, 0.5], ["Ga", "4h", 0.3762, 0.8762, 0.5]], "relaxed_in": "r²SCAN", "starting_structure": "a calculated one from the Open Quantum Materials Database"}, "ground_state": {"method": "r²SCAN", "program": "dft", "energy_above_hull_meV_per_atom": 0, "magnetic_order": "none"}, "notes_on_the_results": {"notes": ["By Löwdin's projections, Ga's p orbital along the axis of Vzz holds 0.98 electrons, and the two across it 0.74 each on average. These counts move charge from anions to cations, so they compare only between sites with like neighbours, and to about 0.03 electron. In our tests such counts followed large changes of a gradient, but not always those of about 10%.", "At Y and In, a coarser mesh of k-points may change the gradient by up to a quarter, or by 0.04 × 10²¹ V/m² where it is small.", "Where the asymmetry is near 1, Vzz's sign and axis say little."]}, "run_times": {"this_property": ["r²SCAN single point with electric field gradients, 2 runs (10 atoms): 10 s (882 k-points) and 21 s (1,664 k-points) on 16 vCPUs (AMD EPYC).", "r²SCAN single point (10 atoms, 384 k-points): 34 s on 4 vCPUs (AMD EPYC).", "Together these used 11 vCPU-minutes."]}}